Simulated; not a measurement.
{"formula": "Tl3UTe4", "space_group": "P2/c", "property": "electric field gradients and quadrupole couplings", "method": {"name": "r²SCAN+rVV10", "program": "dft", "known_error": "In our tests on 74 crystals, none a known magnet or with a U, 83 quadrupole couplings lay typically 10% from the measured ones, but small ones can be far off, and in four salts with nearly degenerate d orbitals Fe's Mössbauer splittings were mostly 1.6 to 3 times too large."}, "notes": ["The gradients are for atoms at rest. Vzz is the tensor's principal value of largest size. A site's number counts its element's sites in the structure's order.", "Spin–orbit coupling is left out, which can move the gradients at and beside Tl, U and Te. In our tests it moved some heavy elements' by next to nothing, and Bi's in Bi₂Se₃ by over half.", "We haven't compared a gradient at Tl1, Tl2 and Tl3 with measurement, so the known error doesn't cover it.", "The gradients are those of the magnetic state, whose order, uneven filling of the orbitals or slight distortion can give a site a gradient or an asymmetry that the structure's symmetry forbids. Where it makes a site's atoms differ, the largest is given.", "The remaining notes are on the crystal's structure and ground state.", "A partly filled 5f shell has several states in r²SCAN, and a calculation can end in one that is up to 0.1 eV per atom above the lowest, with another gap and another ranking of the magnetic orders.", "The ground state's moments on uranium are the spins alone, without the orbital moments that spin–orbit coupling brings. The real moments on uranium, and their order, may be quite different, or they may vanish.", "r²SCAN+rVV10 can choose the wrong magnetic order, or give one to a crystal that really has none."], "caution": "The crystal's structure or ground state is in some doubt; see the notes after the results.", "structure": {"cell": {"a": 8.301, "b": 9.368, "c": 7.825, "beta": 109.28}, "sites": [["Tl", "2e", 0, 0.1013, 0.25], ["Tl", "2e", 0, 0.6218, 0.25], ["Tl", "2f", 0.5, 0.8886, 0.25], ["U", "2f", 0.5, 0.3819, 0.25], ["Te", "4g", 0.2734, 0.1601, 0.0306], ["Te", "4g", 0.2859, 0.3879, 0.5005]], "relaxed_in": "r²SCAN+rVV10", "starting_structure": "a calculated one from the Alexandria database"}, "values": {"sites": {"Tl1": {"Vzz_1e21_V_per_m2": -21.0, "asymmetry": 0.01}, "Tl2": {"Vzz_1e21_V_per_m2": 17.8, "asymmetry": 0.18}, "Tl3": {"Vzz_1e21_V_per_m2": -1.85, "asymmetry": 0.78}, "U": {"Vzz_1e21_V_per_m2": null}, "Te1": {"Vzz_1e21_V_per_m2": -4.49, "asymmetry": 0.58, "Vzz_axis": "towards a neighbouring U"}, "Te2": {"Vzz_1e21_V_per_m2": -3.34, "asymmetry": 0.51, "Vzz_axis": "at 41° to its shortest bond (to U)"}}}, "ground_state": {"method": "r²SCAN+rVV10", "program": "dft", "energy_above_hull_meV_per_atom": 39, "magnetic_order": "antiferromagnetic"}, "notes_on_the_results": {"notes": ["In 10²¹ V/m², Vzz comes out as +7.89 (asymmetry 0.07) at U. That isn't given as a value, since the f shell may be partly filled, and this calculation can't be relied on for which of its orbitals are filled.", "By Löwdin's projections, Te1's p orbital along the axis of Vzz holds 1.42 electrons, and the two across it 1.42 each on average; Te2's p orbital along the axis of Vzz holds 1.42 electrons, and the two across it 1.42 each on average. These counts move charge from anions to cations, so they compare only between sites with like neighbours, and to about 0.03 electron. In our tests an imbalance of under 0.2 electron followed the gradient poorly.", "The remaining notes are on the crystal's structure and ground state.", "The ground state's band edges weren't searched for again with spin–orbit coupling, so its gap with that may be too wide.", "In r²SCAN+rVV10, a gap as narrow as this crystal's is often half the real one, or less."]}, "run_times": {"this_property": ["r²SCAN+rVV10 single point with electric field gradients (32 atoms, 32 k-points, spin-polarised): 6.8 min on 16 vCPUs (Intel Xeon).", "r²SCAN+rVV10 single point (32 atoms, 32 k-points, spin-polarised): 7.5 min on 16 vCPUs (Intel Xeon).", "Together these used 3.8 vCPU-hours."]}}